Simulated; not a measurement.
{"formula": "LaCrAl4", "space_group": "Pmma", "property": "electric field gradients and quadrupole couplings", "method": {"name": "r²SCAN", "program": "dft", "known_error": "In our tests on 74 crystals, none a known magnet or with a U, 83 quadrupole couplings lay typically 10% from the measured ones, but small ones can be far off, and in four salts with nearly degenerate d orbitals Fe's Mössbauer splittings were mostly 1.6 to 3 times too large."}, "notes": ["The gradients are for atoms at rest. Vzz is the tensor's principal value of largest size. A coupling is the size of eQVzz/h, for the isotope's tabulated quadrupole moment Q (Stone, IAEA, INDC(NDS)-0833, 2021). A site's number counts its element's sites in the structure's order.", "The gradients are those of the magnetic state, whose order, uneven filling of the orbitals or slight distortion can give a site a gradient or an asymmetry that the structure's symmetry forbids. Where it makes a site's atoms differ, the largest is given. An NQR line leaves out the hyperfine field of that order, which would split it.", "The remaining notes are on the crystal's structure and ground state.", "r²SCAN puts the magnetic metals Cr, Fe and Co too low in energy beside many of their compounds, so one that has been made can seem unstable, most of all where that element is among its competing phases.", "r²SCAN can give a metal moments that are too large, or that the real one lacks, and can choose the wrong order."], "caution": "Some of these results are doubtful; see the notes after them.", "structure": {"cell": {"a": 7.912, "b": 4.184, "c": 7.046}, "sites": [["La", "2e", 0.25, 0, 0.3768], ["Cr", "2e", 0.25, 0, 0.7956], ["Al", "2a", 0, 0, 0], ["Al", "2f", 0.25, 0.5, 0.0381], ["Al", "4j", 0.0605, 0.5, 0.706]], "relaxed_in": "r²SCAN", "starting_structure": "a calculated one from the Alexandria database"}, "values": {"sites": {"La": {"Vzz_1e21_V_per_m2": -2.44, "asymmetry": 0.42, "isotope": "139La", "quadrupole_coupling_size_MHz": 12.1, "highest_NQR_line_MHz": 2.56}, "Cr": {"Vzz_1e21_V_per_m2": 2.63, "asymmetry": 0.17, "isotope": "53Cr", "quadrupole_coupling_size_MHz": 9.54, "highest_NQR_line_MHz": 4.79}, "Al1": {"Vzz_1e21_V_per_m2": -4.23, "asymmetry": 0.09, "Vzz_axis": "towards a neighbouring Cr", "isotope": "27Al", "quadrupole_coupling_size_MHz": 15.0, "highest_NQR_line_MHz": 4.49}, "Al2": {"Vzz_1e21_V_per_m2": 1.9, "asymmetry": 0.05, "Vzz_axis": "along a", "isotope": "27Al", "quadrupole_coupling_size_MHz": 6.73, "highest_NQR_line_MHz": 2.02}, "Al3": {"Vzz_1e21_V_per_m2": -1.79, "asymmetry": 0.96, "Vzz_axis": "along b", "isotope": "27Al", "quadrupole_coupling_size_MHz": 6.35, "highest_NQR_line_MHz": 1.69}}}, "ground_state": {"method": "r²SCAN", "program": "dft", "energy_above_hull_meV_per_atom": 95, "magnetic_order": "ferromagnetic"}, "notes_on_the_results": {"notes": ["By Löwdin's projections, Al1's p orbital along the axis of Vzz holds 0.84 electrons, and the two across it 0.64 each on average; Al2's p orbital along the axis of Vzz holds 0.64 electrons, and the two across it 0.76 each on average; Al3's p orbital along the axis of Vzz holds 0.81 electrons, and the two across it 0.69 each on average. These counts move charge from anions to cations, so they compare only between sites with like neighbours, and to about 0.03 electron. In our tests such counts followed large changes of a gradient, but not always those of about 10%.", "At La and Cr, a coarser mesh of k-points may change the gradient by up to a quarter, or by 0.04 × 10²¹ V/m² where it is small.", "Where the asymmetry is near 1, Vzz's sign and axis say little."]}, "run_times": {"this_property": ["r²SCAN single point with electric field gradients, 2 runs (12 atoms, spin-polarised): 29 s (400 k-points) and 45 s (792 k-points) on 16 vCPUs.", "r²SCAN single point (12 atoms, 400 k-points, spin-polarised): 26 s on 16 vCPUs (AMD EPYC).", "Together these used 27 vCPU-minutes."]}}